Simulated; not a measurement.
{"film": "amorphous InGaZnO₄ (cooled at 3 K/ps)", "defect": "two H in an oxygen vacancy", "method": "Plane-wave PAW DFT in VASP 6.6.1, with the potentials In_d, Ga_d_GW, Zn, O and H, at 450 eV, in a periodic amorphous cell of about 72 metal atoms, made self-consistent at the one k-point (¼, ¼, ¼). Each run begins with a rough one in PBEsol, which in a charged cell gives a BRMIX warning, as it starts from neutral atoms. Every run is a single point at a structure that r²SCAN relaxed in our DFT code, in a cell that a learned potential had quenched. A defect's structure is a minimum from a search about one site. It needn't be the lowest there, nor its charge the stable one. The cell has one defect for about 100 O, and a uniform background cancels any charge. Its O are matched to the perfect film's by the least movement, which also names any vacant site, and a distance from the defect is from the nearest of that site and its H. r²SCAN and LAK are meta-GGAs, and HSE06 is a screened hybrid. A quadrupole coupling, as NMR sees it, is C_Q = eQV_zz/h, where V_zz is the largest principal value in size of the electric field gradient at the nucleus, with the atoms at rest and no spin. η is that tensor's asymmetry, from 0 to 1, and near 1 the sign of C_Q means little. Q is 2.85783 for ²H, −25.58 for ¹⁷O, 772 for ¹¹⁵In, 107 for ⁷¹Ga and 122 for ⁶⁷Zn, in mb (Pyykkö, Mol. Phys. 116, 1328, 2018), the last good to 8%. The cores are frozen, so their polarisation is left out. The atoms described are any H, any hydroxyl's O, the nearest metal to any H on metal and, where electrons are trapped, the nearby metal or pair of metals whose spheres gain most s electrons in r²SCAN. Beside an H, those must also match the metals that hold the electrons in our DFT code. If that leaves no O or no metal, the most changed one is added, which is that within 4 Å whose 1s level the defect moves most, up or down. In, Ga and Zn count as bonded to O within 2.65, 2.35 and 2.5 Å, and to H within 2.45, 2.2 and 2.25, and H to O within 1.3.", "film's_making": "The film is modelled by 8 cubic, periodic and stoichiometric cells of 168 atoms, with no surface and no hydrogen of their own. A learned potential cooled each from a melt, at 3 K/ps from 1,900 to 700 K, at no pressure. r²SCAN relaxed the cells to zero pressure, though a cube keeps a shear stress of about 1 GPa, and aged them: it put a vacancy (neutral, and +2) or a proton at each O, or a hydride beside each metal atom, relaxed, undid that and relaxed again, and kept any form that was over 0.04 eV lower with no O–O or metal–metal bond. A wider search can still find lower ones. A sputtered or ALD film isn't made so, and its structure may differ.", "known_errors": "Against PySCF's r²SCAN with all electrons in 11 small molecules, the gradients at In, Ga and Zn were on average 10 to 12% too small with the usual potentials, and 2 to 4% with semicore ones, which free the next s and p shells. With either they were about 4% too small at O, and 3% too large at H. In four cells of amorphous InGaZnO₄, semicore potentials raised In's by 10%, Ga's by 9% and Zn's by 4%. No value here is corrected for that. In five defects' cells with the usual potentials, a cutoff of 600 eV or four k-points moved an element's in r²SCAN by under 1% on average. No larger cell was tried, and no second code has repeated a film.", "lab_check": "Against seven measured couplings of Zn, Ga and O in crystalline oxides and hydroxides, r²SCAN's median miss was 20%, which misses our bar of 15%, LAK's 20% and HSE06's 18%. r²SCAN's were 20 to 26% too small at three Ga, 43% at the one Zn, and up to 17% too large at three O. With semicore potentials, which we tried afterwards, its median miss was 18%. We found none at In or H, or in a film.", "series": "Quadrupole couplings: pairs of H in oxygen vacancies in amorphous InGaZnO₄ (cooled at 3 K/ps)", "cell": {"name": "cell 6, site 88", "atoms_with_no_defect": "In24 Ga24 Zn24 O96", "side_Å": 12.9, "film's_density_g/cm³": 5.88}, "charge": "0", "hydrogen_is": "two H on metals", "metals_about_the_vacant_site_in_the_perfect_film": "In2Zn2", "atoms_within_4_Å_of_the_defect_or_described_below,_by_their_numbers_in_this_cell,_xyz_in_Å": "the vacant site: -0.07 -0.02 0.32; H 167: 0.00 0.00 0.00; H 168: -1.05 2.62 -0.43; In 4: -1.35 2.16 1.23; In 10: 1.19 0.72 -1.08; Zn 63: -1.79 -0.95 0.91; Zn 65: 1.50 -1.36 1.09; Ga 41: -2.43 1.17 -1.59; O 163: -0.28 -1.91 1.70; O 76: -1.31 0.43 2.49; O 113: -0.47 4.53 -2.11; O 159: 1.56 2.79 -0.19; O 81: -2.78 0.74 0.18; Ga 42: 1.11 3.71 -1.74; O 77: -3.12 2.78 -2.29; O 157: 2.76 0.17 0.35; O 145: -0.95 0.55 -2.60; O 122: -1.78 -2.01 -1.30; O 96: 1.54 -2.58 -0.44; O 134: -0.19 3.42 2.46; O 143: -2.74 5.27 0.00; Zn 57: -1.01 5.91 -0.69; Zn 69: 1.32 4.21 1.35; O 166: 1.36 2.13 -2.74; O 93: -3.08 2.60 2.48; O 164: 2.55 -0.29 -2.48; In 1: -1.90 4.07 -3.63; O 78: 0.71 5.70 0.31; Zn 64: -0.28 -0.02 4.01; In 20: -0.21 -3.50 -1.26; O 155: 2.36 -1.53 2.87; In 9: -4.23 4.62 -1.39; Ga 39: 0.14 1.35 -3.95; Zn 53: 3.21 2.12 0.80", "nuclei": [{"nucleus": "²H of atom 167", "is": "an H on metal", "neighbours_(and_how_many_O_each_metal_has)": "In at 1.76 Å (5 O), Zn at 2.22 Å (5 O); nearest O at 2.57 and 2.79 Å", "C_Q_MHz": {"r²SCAN": 0.058, "LAK": 0.06, "HSE06": 0.059}, "η": {"r²SCAN": 0.15, "LAK": 0.16, "HSE06": 0.15}}, {"nucleus": "²H of atom 168", "is": "an H on metal", "neighbours_(and_how_many_O_each_metal_has)": "In at 1.76 Å (4 O); nearest O at 2.60 and 2.62 Å", "C_Q_MHz": {"r²SCAN": 0.051, "LAK": 0.054, "HSE06": 0.052}, "η": {"r²SCAN": 0.22, "LAK": 0.23, "HSE06": 0.23}}, {"nucleus": "¹⁷O of atom 145", "is": "the most changed O within 4 Å", "neighbours_(and_how_many_O_each_metal_has)": "Ga at 1.90 Å (4 O), Ga at 1.91 Å (4 O), In at 2.31 Å (7 O), In at 2.63 Å (5 O)", "from_the_defect_Å": 2.82, "in_the_perfect_film": "Ga at 1.86 Å (4 O), In at 2.24 Å (6 O), In at 2.31 Å (7 O)", "moved_from_there_Å": 0.46, "in_the_perfect_film_in_r²SCAN": {"C_Q_MHz": -2.93, "η": 0.85}, "C_Q_MHz": {"r²SCAN": -3.39, "LAK": -3.23, "HSE06": 3.56}, "η": {"r²SCAN": 1.0, "LAK": 0.97, "HSE06": 0.95}}, {"nucleus": "¹¹⁵In of atom 10", "is": "the nearest metal to an H on metal", "neighbours": "O at 2.19, 2.20, 2.20, 2.29 and 2.63 Å; H at 1.76 Å; nearest metal Zn at 3.03 Å", "from_the_defect_Å": 1.76, "in_the_perfect_film": "O at 2.07, 2.20, 2.21, 2.24, 2.25 and 2.30 Å; nearest metal Ga at 3.06 Å", "moved_from_there_Å": 0.21, "in_the_perfect_film_in_r²SCAN": {"C_Q_MHz": 237, "η": 0.61}, "C_Q_MHz": {"r²SCAN": -330, "LAK": -327, "HSE06": -343}, "η": {"r²SCAN": 0.39, "LAK": 0.38, "HSE06": 0.39}}, {"nucleus": "¹¹⁵In of atom 4", "is": "the nearest metal to an H on metal", "neighbours": "O at 2.11, 2.14, 2.18 and 2.27 Å; H at 1.76 Å; nearest metal Zn at 2.91 Å", "from_the_defect_Å": 1.76, "in_the_perfect_film": "O at 2.06, 2.09, 2.12, 2.13 and 2.27 Å; nearest metal Zn at 3.04 Å", "moved_from_there_Å": 0.73, "in_the_perfect_film_in_r²SCAN": {"C_Q_MHz": -229, "η": 0.36}, "C_Q_MHz": {"r²SCAN": 389, "LAK": 382, "HSE06": 404}, "η": {"r²SCAN": 0.93, "LAK": 0.94, "HSE06": 0.94}}], "other_atoms_within_4_Å": {"columns": "the atom (and its neighbours), its distance from the defect in Å, C_Q in MHz in the perfect film in r²SCAN, the same here in r²SCAN, LAK and HSE06, and η here in r²SCAN", "rows": ["Zn 63 (5 O and 1 H, was 4 O) 2.05 -23.9 26.6 27.2 26.9 0.53", "Zn 65 (4 O, was 5 O) 2.21 12.1 27.8 28.3 28.0 0.03", "Ga 41 (4 O) 2.32 -15.3 -13.8 -13.9 -14.3 0.46", "O 163 (GaZn2, was GaZn3) 2.35 -2.42 5.27 5.01 5.41 0.55", "O 76 (InZn3) 2.54 2.65 -3.29 -3.18 -3.44 0.68", "O 113 (InGaZn) 2.60 4.72 4.64 4.38 4.81 0.80", "O 159 (InGaZn2, was In2GaZn) 2.62 -3.10 3.75 3.49 3.93 0.74", "O 81 (In2GaZn, was In2Ga) 2.63 5.47 3.58 3.44 3.63 0.46", "Ga 42 (4 O) 2.75 21.6 -21.2 -21.4 -22.2 0.79", "O 77 (In2GaZn) 2.78 -2.45 -2.94 -2.79 -3.08 0.72", "O 157 (In2Zn2) 2.79 2.35 2.47 2.37 2.46 0.48", "O 122 (In2GaZn, was In2Ga) 2.99 4.01 -2.58 -2.52 -2.68 0.47", "O 96 (InGaZn) 3.04 4.41 4.73 4.41 4.95 0.09", "O 134 (InZn3) 3.12 -2.58 -2.53 -2.37 -2.68 0.98", "O 143 (InGaZn) 3.17 5.41 5.20 4.84 5.40 0.49", "Zn 57 (4 O) 3.30 -18.6 -17.2 -17.5 -18.0 0.61", "Zn 69 (4 O, was 5 O) 3.36 -33.0 -26.6 -27.1 -27.8 0.44", "O 166 (In2Ga2) 3.37 -2.40 -1.95 -1.85 -2.00 0.48", "O 93 (In2Zn2) 3.55 3.52 3.34 3.16 3.45 0.90", "O 164 (In4) 3.57 0.94 1.19 1.09 1.27 0.50", "In 1 (6 O) 3.61 87 -85 -85 -90 0.83", "O 78 (InZn3) 3.62 1.62 1.33 1.12 1.45 0.75", "Zn 64 (4 O, was 5 O) 3.70 -14.2 29.7 30.3 30.1 0.54", "In 20 (5 O) 3.73 -244 -193 -191 -204 0.38", "O 155 (Ga2Zn) 3.83 5.20 4.62 4.26 4.83 0.39", "In 9 (6 O) 3.88 -118 125 124 130 0.96", "Ga 39 (4 O) 3.93 24.0 -20.3 -20.4 -21.1 0.73", "Zn 53 (4 O) 3.93 -26.9 17.0 17.4 17.5 0.78"]}, "run_times": ["r²SCAN ground state, with core levels and field gradients, in VASP, 2 runs (168 to 169 atoms): 722 to 799 s each on 16 vCPUs (AMD EPYC).", "LAK ground state, with core levels and field gradients, in VASP (169 atoms): 1,030 s on 16 vCPUs (AMD EPYC).", "HSE06 ground state, with core levels and field gradients, in VASP (169 atoms): 3,550 s on 16 vCPUs (AMD EPYC)."]}